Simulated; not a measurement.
{"formula": "Na2LiMnCl6", "space_group": "P1", "property": "relaxed structure and formation energy", "method": {"name": "r²SCAN+U (U = 1.7 eV on Mn)", "program": "dft", "known_error": "On oxides and halides with a U in our tests, it missed measured formation enthalpies by 0.03 eV per atom and volumes by 1% on average. Its competing phases and elements may have used any of our builds. Put on one zero, their energies agreed within 0.13 meV per atom in nine of ten, but about one magnetic run in fifty ended in another state."}, "notes": ["A learned potential took the relaxation's first steps, and DFT finished it. No distortion of lower symmetry was looked for, except any that an order of spins or orbitals brings, so the crystal may be unstable against one.", "The hull is built from a list of measured and predicted phases of these elements, in the same method. Most of those were relaxed by a learned potential and then loosely by DFT, which in a few left the potential's cell as it was.", "The energies of the metals with a U, and of O₂, F₂ and Cl₂, each have a shift that is fitted to measured formation enthalpies.", "A label such as Na1 counts that element's sites, in the structure's order.", "The formation energy is relative to bcc Na, bcc Li, Mn's fitted energy and Cl₂'s fitted energy.", "Our list of phases has no other structure of this formula, so none was compared.", "In our tests on five chlorides and bromides, the gap in r²SCAN with a U was up to 1.5 eV too narrow.", "r²SCAN+U can choose the wrong magnetic order, or give one to a crystal that really has none."], "caution": "Some of these results are doubtful; see the notes after them.", "values": {"formation_energy_eV_per_atom": -1.721, "energy_above_hull_meV_per_atom": 32, "band_gap_eV": 0.77, "gap_is_direct": false, "least_direct_gap_eV": 0.86, "density_g_per_cm3": 2.36, "volume_Å3_per_atom": 22.55, "magnetic_order": "ferromagnetic", "kind_of_order_is_decided_in_this_method": false, "net_moment_μB_per_formula_unit": 4.0, "dimensions_of_bonding": 3, "is_polar": true, "nearest_neighbours_Å": {"Mn–Cl": 2.3, "Li–Cl": 2.37, "Na–Cl": 2.71}, "neighbours": {"Na1": "6 Cl at 2.71 to 2.87 Å [NaCl₆ octahedron, angles 71 to 110°]", "Na2": "6 Cl at 2.72 to 2.99 Å [NaCl₆ octahedron, uneven bonds, angles 68 to 115°]", "Li": "6 Cl (4 at 2.37 to 2.53 and 2 at 3.07 to 3.12 Å) [LiCl₆ octahedron, uneven bonds, angles 79 to 106°]", "Mn": "6 Cl (2 at 2.30, 2 at 2.35 and 2 at 2.64 Å) [MnCl₆ octahedron, uneven bonds]", "Cl1 and Cl5": "1 Mn at 2.30 Å, 2 Na at 2.74 to 2.87 Å and 1 Li at 3.07 to 3.12 Å", "Cl2 and Cl4": "1 Mn at 2.35 Å, 1 Li at 2.49 to 2.53 Å and 2 Na at 2.78 to 2.99 Å", "Cl3 and Cl6": "1 Li at 2.37 to 2.47 Å, 1 Mn at 2.64 Å and 2 Na at 2.71 to 2.84 Å"}, "shortest_distances_of_other_pairs_Å": {"Na–Mn": 3.59, "Na–Li": 3.71}, "lowest_mixture_of_other_formulas": [{"formula": "LiMnCl4", "space_group": "P-1", "share_of_atoms": 0.6, "formation_energy_eV_per_atom": -1.53, "structure_is_from": "Alexandria"}, {"formula": "NaCl", "space_group": "Fm-3m", "share_of_atoms": 0.4, "formation_energy_eV_per_atom": -2.086, "structure_is_from": "the Materials Project"}], "energy_above_that_mixture_meV_per_atom": 32}, "structure": {"cell": {"a": 6.539, "b": 6.736, "c": 6.807, "alpha": 63.45, "beta": 63.41, "gamma": 61.77}, "sites": [["Na", "1a", 0, 0, 0], ["Na", "1a", 0.4796, 0.4629, 0.5337], ["Li", "1a", 0.2398, 0.1918, 0.3528], ["Mn", "1a", 0.6894, 0.6775, 0.9172], ["Cl", "1a", 0.0267, 0.7903, 0.699], ["Cl", "1a", 0.342, 0.5676, 0.1487], ["Cl", "1a", 0.4245, 0.043, 0.6604], ["Cl", "1a", 0.5807, 0.8918, 0.1628], ["Cl", "1a", 0.8057, 0.4459, 0.6937], ["Cl", "1a", 0.9245, 0.3083, 0.1988]], "relaxed_in": "r²SCAN+U (U = 1.7 eV on Mn)", "before_relaxation": {"source": "a calculated one from the Alexandria database", "space_group": "P1", "cell": {"a": 6.59, "b": 6.855, "c": 6.888, "alpha": 63.66, "beta": 65.21, "gamma": 61.72}, "sites": [["Na", "1a", 0, 0, 0], ["Na", "1a", 0.475, 0.4511, 0.5411], ["Li", "1a", 0.2608, 0.1891, 0.335], ["Mn", "1a", 0.6858, 0.6673, 0.9293], ["Cl", "1a", 0.0113, 0.7718, 0.719], ["Cl", "1a", 0.3449, 0.5667, 0.1507], ["Cl", "1a", 0.4098, 0.0417, 0.6626], ["Cl", "1a", 0.5857, 0.8825, 0.1612], ["Cl", "1a", 0.7864, 0.446, 0.7138], ["Cl", "1a", 0.9214, 0.2966, 0.2156]]}}, "notes_on_the_results": {"notes": ["Through its 6 Cl, Na1 shares a face with 1 Li, edges with 3 Mn, and corners with 6 Na (Na–Cl–Na 115 to 127°) and 3 Li. Through its 6 Cl, Na2 shares a face with 1 Mn, edges with 3 Li, and corners with 6 Na (Na–Cl–Na 115 to 127°) and 3 Mn. Through its 6 Cl, Li shares a face with 1 Na, edges with 3 Na, and corners with 3 Na and 6 Mn. Through its 6 Cl, Mn shares a face with 1 Na, edges with 3 Na, and corners with 3 Na and 6 Li.", "The magnetic order is undecided, since the lowest states are too close to rank with confidence.", "The gap depends on the order: in r²SCAN+U and on the same k-points, another state, with opposed spins and no net moment, has a gap that is 0.09 eV wider.", "Occupations of the d shells' natural orbitals, out of 1 for each spin, with U = 1.7 eV on Mn: Mn, majority 1.00 × 3, 0.99, 0.62 and minority 0.24, 0.14, 0.06, 0.05 × 2.", "The electrons with a U may settle in several states, and this is the lowest that a search found in this cell.", "The band gap is indirect, from Γ to the zone-boundary point k = (0.5, 0, 0). Both edges of the gap belong to the majority spin. The least direct gap within one spin lies at the zone-boundary point k = (0.5, 0, 0). Here k is in the reciprocal axes of the conventional cell."]}, "run_times": {"relaxation_and_ground_state": ["The learned potential PET-OMat, first guess at the structure, which DFT may not use (10 atoms): 8 s on 4 vCPUs (Intel Xeon).", "r²SCAN+U single point, 8 runs (10 atoms, spin-polarised): from 18 s (3×3×3 k-mesh, light settings) to 44 s (48 k-points) on 4 vCPUs (Intel Xeon), summing to 4.2 min.", "r²SCAN+U single point, 10 runs (spin-polarised): from 9 s (20 atoms, 24 k-points, light settings) to 46 s (10 atoms, 210 k-points) on 16 vCPUs, summing to 3.3 min.", "r²SCAN+U search for the lowest filling of the orbitals, 2 runs (10 atoms, 12 k-points, spin-polarised, light settings): 15 to 16 s each on 4 vCPUs (Intel Xeon).", "r²SCAN+U relaxation, 2 runs (10 atoms, spin-polarised): 19 s (100 k-points, 2 steps) and 24 s (48 k-points, 7 steps) on 16 vCPUs (Intel Xeon).", "r²SCAN+U single point with band energies, 2 runs (10 atoms, 192 k-points, spin-polarised): 32 s (bands at 44 k-points) and 44 s (bands at 260 k-points) on 16 vCPUs (Intel Xeon).", "Together these used 1.7 vCPU-hours."]}}